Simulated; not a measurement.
{"material": "amorphous Nb₄₈Hf₃₀Ta₁₄Ti₈ oxide", "family": "optical oxide films and glasses", "design": {"base": "Nb", "second": "Ti", "second_percent": 8, "third": "Ta", "third_percent": 14, "fourth": "Hf", "fourth_percent": 30}, "nominal_atomic_percent": {"Hf": 9.06, "Nb": 14.5, "O": 69.79, "Ta": 4.23, "Ti": 2.42}, "method": "The learned potential PET-MAD-S 1.6 cooled 6 melts of about 98 atoms (starting temperature 4000 to 4500 K) at 88 to 99 K/ps, with its pressure corrected to DFT's, to 45% of their starting temperature, and then to 300 K in a few ps. r²SCAN+rVV10 then relaxed each glass's atoms and volume at 0 K. Springs kept the hot anions from pairing. So fast a quench leaves more disorder than a real glass has, and the composition may really crystallise or unmix. VASP then calculated the cells in r²SCAN+rVV10 at one k-point, without spin. A cell counts as relaxed if no force is over 0.15 eV/Å. A learned potential proposes how the ions follow a strain or a field, and directions in which it slides are pinned. That can leave one cell's modulus a fifth too high. The moduli are Voigt's averages, an upper bound. Neighbours are counted within 1.32 times the cation's usual distance to its three nearest anions, and their means are over the cations. The mean bond length averages each kind of bond's median. The formation energy is from the elements' crystals and molecules, whose runs had their own cutoff and k-meshes, with no correction. The electrons' responses are plain r²SCAN's. The spectrum is of independent electrons on a finer mesh, with the empty bands raised by HSE06's shift. Tauc's line is fitted where α is 30,000 to 200,000 per cm, and no gap is given where it ends well below the cells' lowest transitions. The index is at 633 nm, from ε∞ in a finite field, with that spectrum's dispersion.", "check_against_measurements": {"summary": "Against measurements on dense films and bulk glasses of oxides and oxynitrides, this method's mean error, and its root-mean-square error in a change, were: density 1% low and 5% (45 cases); Young's modulus 18% low and 21% (29 cases); index 1% high and 3% (34 cases); dielectric constant κ 3% low and 37% (76 cases); Tauc gap 13% low and 23% (31 cases, and 1 with no value). Over amorphous materials of all sorts, they were 1% high and 2% for 50 bond lengths, and 1% high and 13% for 53 coordination numbers. No formation energy or thermal conductivity was compared.", "properties": {"density": {"bar": "met", "least_change_taken_as_resolved": "12%"}, "Young's modulus": {"bar": "missed, with an error in a change of 21% (23% among films), against a bar of 11% and 64% for predicting no change", "least_change_taken_as_resolved": "26%"}, "refractive index": {"bar": "missed, with an error in a change of 4.1% among films, against a bar of 3.5% and 19% for predicting no change", "least_change_taken_as_resolved": "7%"}, "dielectric constant κ": {"bar": "missed, with an error in a change of 37% (45% among films), against a bar of 15% and 90% for predicting no change", "least_change_taken_as_resolved": "57%"}, "Tauc gap": {"bar": "missed, with an error in a change of 23%, against a bar of 9% and 39% for predicting no change", "least_change_taken_as_resolved": "26%"}, "mean bond length": {"bar": "missed, with an error in a change of 2.7% among films, against a bar of 2% and 22% for predicting no change", "least_change_taken_as_resolved": "4%"}, "mean coordination number": {"bar": "missed, with an error in a change of 13% (15% among films), against a bar of 10% and 69% for predicting no change", "least_change_taken_as_resolved": "17%"}}}, "density_g_per_cm3": {"mean": 5.943, "standard_error": 0.098, "cells": 6}, "youngs_modulus_gpa": {"mean": 85.418, "standard_error": 7.475, "cells": 5}, "refractive_index": {"mean": 2.096, "standard_error": 0.016, "cells": 4}, "static_dielectric_constant": {"mean": 18.551, "standard_error": 1.039, "cells": 4}, "tauc_gap_ev": {"mean": 4.315, "standard_error": 0.038, "cells": 4}, "mean_coordination": {"mean": 5.775, "standard_error": 0.037, "cells": 6}, "mean_bond_length_angstrom": {"mean": 1.999, "standard_error": 0.004, "cells": 6}, "formation_energy_ev_per_atom": {"mean": -3.127, "standard_error": 0.01, "cells": 6}, "reuss_lower_bound_on_youngs_modulus_gpa": 70.44, "neighbours": {"Hf": {"O": {"number": 6.389, "median_distance_angstrom": 2.104}}, "Nb": {"O": {"number": 5.565, "median_distance_angstrom": 1.952}}, "O": {"Hf": {"number": 0.839, "median_distance_angstrom": 2.104}, "Nb": {"number": 1.151, "median_distance_angstrom": 1.952}, "Ta": {"number": 0.35, "median_distance_angstrom": 1.964}, "Ti": {"number": 0.161, "median_distance_angstrom": 1.861}}, "Ta": {"O": {"number": 5.76, "median_distance_angstrom": 1.964}}, "Ti": {"O": {"number": 4.714, "median_distance_angstrom": 1.861}}}, "spectrum": {"note": "Near and below the gap it includes the defect states that so fast a quench leaves.", "photon_energy_ev": [3.3, 3.8, 4.3, 4.8, 5.3, 5.8, 6.3, 6.8, 7.3], "epsilon_2": [0.0, 0.0, 0.03, 0.629, 2.254, 3.934, 4.753, 4.914, 4.772]}, "notes_on_the_results": {"remarks": ["Cell 4 gave no elastic constants. They came out unstable, which this method's noise can cause.", "HSE06's highest filled and lowest empty levels at Γ, which may be a defect's, lie 4.40, 4.13, 4.43, 4.25 eV apart in the cells. It puts the six levels on each side of the gap 1.09 eV further apart, on average, than r²SCAN does.", "Tauc's line is fitted to the cells' mean r²SCAN spectrum of independent electrons, raised by that much, where α is 30,000 to 200,000 cm⁻¹. α first reaches 10,000 cm⁻¹ at 4.50 eV and 100,000 cm⁻¹ at 4.95 eV.", "The cells' own indices are 2.119, 2.127, 2.058, 2.081, and those cells' mean density is 5.819 g/cm³."]}, "run_times": ["melt and quench on the learned potential PET-MAD-S 1.6 (with VASP's single points, to correct its pressure), 6 runs (96 to 103 atoms): 5,033 to 9,786 s each on 4 vCPUs (AMD EPYC).", "r²SCAN+rVV10 relaxation in VASP, 6 runs (96 to 103 atoms): 759 to 3,354 s each on 16 vCPUs (AMD EPYC, Intel Xeon).", "r²SCAN response to a field in VASP, 4 runs (96 to 103 atoms): 2,260 to 4,670 s each on 16 vCPUs (AMD EPYC, Intel Xeon).", "r²SCAN+rVV10 force constants in VASP, 4 runs (96 to 103 atoms): 520 to 2,391 s each on 16 vCPUs (AMD EPYC, Intel Xeon).", "r²SCAN+rVV10 elastic constants in VASP, 5 runs (96 to 103 atoms): 941 to 2,100 s each on 16 vCPUs (AMD EPYC, Intel Xeon).", "HSE06 levels in VASP, 4 runs (96 to 103 atoms): 150 to 534 s each on 16 vCPUs (AMD EPYC, Intel Xeon).", "r²SCAN optical spectrum in VASP, 4 runs (96 to 103 atoms): 590 to 1,014 s each on 16 vCPUs (AMD EPYC).", "r²SCAN response to a field in VASP (again, by damped steps, as the Born charges had missed their sum rule) (103 atoms): 6,257 s on 16 vCPUs (AMD EPYC).", "r²SCAN+rVV10 elastic constants in VASP, with no result: 2,054 s on 16 vCPUs (AMD EPYC)."]}